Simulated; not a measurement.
{"film": "amorphous InGaZnO₄", "defect": "one added H", "method": "Plane-wave PAW DFT in VASP 6.6.1, with the potentials In_d, Ga_d_GW, Zn, O and H, at 450 eV, in a periodic amorphous cell of about 72 metal atoms, made self-consistent at the one k-point (¼, ¼, ¼). Each run begins with a rough one in PBEsol, which in a charged cell gives a BRMIX warning, as it starts from neutral atoms. Every run is a single point at a structure that r²SCAN relaxed in our DFT code, in a cell that a learned potential had quenched. A defect's structure is a minimum from a search about one site. It needn't be the lowest there, nor its charge the stable one. The cell has one defect for about 100 O, and a uniform background cancels any charge. Its O are matched to the perfect film's by the least movement, which also names any vacant site, and a distance from the defect is from the nearest of that site and its H. r²SCAN and LAK are meta-GGAs, and HSE06 is a screened hybrid. A shift is a core electron's binding energy, as XPS sees it, less its element's mean in the perfect cell. An initial-state shift has no hole, and is that of the depth of r²SCAN's 1s level, for the metals too. A shift with the hole comes from the cost in total energy of taking an electron from one atom's O 1s, In 3d, Ga 2p or Zn 2p shell and out of the cell, while the valence electrons relax, without spin, and the atoms and the other core electrons are held. That cost less the 1s level's depth is set against its mean over eight O, or two atoms of that metal, drawn at random from the perfect cell, and the difference is added to the initial-state shift. A defect's cell is aligned with the perfect one on the levels of the half of the atoms that lie furthest from the defect. The atoms described are any hydroxyl's O, the nearest metal to any H on metal and, where electrons are trapped, the nearby metal or pair of metals whose spheres gain most s electrons in r²SCAN. Beside an H, those must also match the metals that hold the electrons in our DFT code. If that leaves no O or no metal, the most changed one is added, which is that within 4 Å whose 1s level the defect moves most, up or down. In, Ga and Zn count as bonded to O within 2.65, 2.35 and 2.5 Å, and to H within 2.45, 2.2 and 2.25, and H to O within 1.3.", "film's_making": "The film is modelled by 8 cubic, periodic and stoichiometric cells of 168 atoms, with no surface and no hydrogen of their own. A learned potential cooled each from a melt, at 10 K/ps from 1,900 to 700 K, at no pressure. r²SCAN relaxed the cells to zero pressure, though a cube keeps a shear stress of about 1 GPa, and aged them: it put a vacancy (neutral, and +2) or a proton at each O, or a hydride beside each metal atom, relaxed, undid that and relaxed again, and kept any form that was over 0.04 eV lower with no O–O or metal–metal bond. A wider search can still find lower ones. A sputtered or ALD film isn't made so, and its structure may differ.", "known_errors": "An initial-state shift can have the wrong sign beside a defect: in our first 450 or so defects, r²SCAN's hole added 0.4 to 1.0 eV at a hydroxyl, and took 0.3 to 1.0 eV from a metal with trapped electrons, 0.2 ± 0.1 from a hydride's metal and 0.1 ± 0.2 from an O beside a vacancy. Beside a charged defect that was alone, with no free carriers, the shifts would be roughly 0.2 eV higher for each positive charge and lower for each negative one, which can be 100% of them, and that isn't added. The few drawn atoms leave the zero of the shifts with a hole unsure by about 0.04 eV, or 8% of a shift of 0.5 eV. In five defects' cells, a cutoff of 600 eV or four k-points moved r²SCAN's shifts by at most 0.01 eV, or 2% of their mean size. Between gases, such shifts were within about 5% of those of PySCF with all electrons, though each metal had only two or three gases. No larger cell was tried, and no second code has repeated a film.", "lab_check": "Against hydroxyls' measured O 1s shifts in eight crystalline hydroxides and oxyhydroxides, r²SCAN's were 14% (0.16 eV) off on average, mostly too small, which passes our bar of 25%. LAK's and HSE06's were 12% off. In amorphous InGaZnO₄, ZnGa₂O₄ and ZnAl₂O₄, seven separations of O 1s from a metal's line, less the same in that metal's own oxide, were 92% (0.23 eV) off in r²SCAN, which misses that bar, though the sources themselves scatter by 0.1 to 0.3 eV. The shifts of metal–metal bonds in GaSe and InSe had the right sign and were 33% too small, but are too few for a test. No shift at a vacancy or a hydride was checked.", "series": "XPS shifts: added H atoms in amorphous InGaZnO₄", "cell": {"name": "cell 3, site 113", "atoms_with_no_defect": "In24 Ga24 Zn24 O96", "side_Å": 12.92, "film's_density_g/cm³": 5.84}, "charge": "+1", "hydrogen_is": "a hydroxyl", "atoms_within_4_Å_of_the_defect_or_described_below,_by_their_numbers_in_this_cell,_xyz_in_Å": "H 168: 0.00 0.00 0.00; O 130: -0.77 -0.22 0.57; O 92: 1.39 -0.24 -1.02; Ga 25: -0.08 -1.40 1.89; Zn 58: 0.15 -0.13 -2.48; O 114: -0.87 1.49 -1.85; In 12: -2.57 -0.30 -0.84; Ga 40: 2.54 1.11 -0.58; O 122: -1.41 -1.33 -2.30; O 133: 2.55 0.96 1.29; In 21: 2.17 -2.13 -0.61; O 125: 0.88 -2.75 1.15; O 113: 1.53 2.68 -0.48; Ga 46: 0.03 3.03 -1.49; O 163: 0.61 -0.51 3.30; In 7: 1.37 2.64 1.77; O 165: -1.85 -1.79 2.45; O 118: -3.68 0.07 0.82; O 135: -0.80 3.12 1.97; Ga 43: -2.92 -0.31 2.39; Ga 32: -1.07 -3.14 -1.92; O 144: 0.76 -3.14 -2.08; O 83: -1.81 -3.45 -0.22", "about_this_form": ["A wider search in r²SCAN has since found a lower form at this site and charge."], "atoms": [{"line": "O 1s of atom 130", "is": "a hydroxyl's O", "neighbours_(and_how_many_O_each_metal_has)": "Ga at 1.90 Å (4 O), In at 2.29 Å (5 O); H at 0.985 Å", "from_the_defect_Å": 0.98, "in_the_perfect_film": "Ga at 1.86 Å (4 O), Ga at 2.04 Å (5 O), In at 2.15 Å (6 O)", "moved_from_there_Å": 0.53, "initial-state_shift_in_r²SCAN_eV": 0.49, "of_which_the_change_from_the_perfect_film_eV": 1.06, "shift_with_the_hole_eV": {"r²SCAN": 1.16, "LAK": 1.32, "HSE06": 1.18}}, {"line": "Ga 2p of atom 43", "is": "the most changed metal within 4 Å", "neighbours": "O at 1.79, 1.83, 1.83 and 1.89 Å; nearest metal Ga at 3.08 Å", "from_the_defect_Å": 3.79, "in_the_perfect_film": "O at 1.83, 1.86, 1.87, 2.04 and 2.06 Å; nearest metal Ga at 2.82 Å", "moved_from_there_Å": 0.28, "initial-state_shift_in_r²SCAN_eV": 0.21, "of_which_the_change_from_the_perfect_film_eV": 0.47, "shift_with_the_hole_eV": {"r²SCAN": 0.25, "LAK": 0.24, "HSE06": 0.27}}], "other_atoms_within_4_Å": {"columns": "the atom (and its neighbours), its distance from the defect in Å, its initial-state shift in r²SCAN, and the change in that from the perfect film, in eV", "rows": ["O 92 (InGaZn) 1.74 0.15 0.37", "Ga 25 (4 O) 2.35 0.05 0.31", "Zn 58 (4 O) 2.48 0.07 0.17", "O 114 (GaZn2, was InGaZn2) 2.53 0.48 -0.01", "In 12 (5 O, was 6 O) 2.72 0.33 0.17", "Ga 40 (4 O) 2.83 0.02 0.20", "O 122 (InGaZn2) 3.00 0.12 0.09", "O 133 (InGa2) 3.02 0.15 0.12", "In 21 (6 O) 3.10 -0.37 0.13", "O 125 (InGaZn2) 3.11 -0.09 0.09", "O 113 (InGa2) 3.13 0.46 0.04", "Ga 46 (4 O) 3.37 0.43 -0.03", "O 163 (In2Ga) 3.40 -0.21 0.16", "In 7 (5 O) 3.46 0.25 0.01", "O 165 (Ga3) 3.55 0.72 0.68", "O 118 (In2Ga) 3.77 -0.14 0.36", "O 135 (InGaZn) 3.78 -0.10 0.05", "Ga 32 (4 O) 3.84 -0.07 0.04", "O 144 (In2GaZn) 3.84 0.08 0.00", "O 83 (Ga2Zn) 3.90 0.13 0.06"]}, "initial-state_shifts_in_r²SCAN_of_the_cell's_95_O_other_than_a_hydroxyl's": {"mean_change_from_the_perfect_film_of_the_12_within_4_Å_eV": 0.17, "greatest_eV": {"here": 0.97, "at_the_same_sites_in_the_perfect_film": 1.0}, "number_over_+0.8_eV": {"here": 3, "at_the_same_sites_in_the_perfect_film": 2}}, "rough_addition_to_the_shifts_beside_the_defect_if_it_were_alone,_with_no_background_or_free_carriers,_as_a_point_charge_in_the_film's_calculated_static_permittivity_eV": 0.2, "mean_seconds_for_one_hole_on_16_vCPUs,_with_the_last_two_starting_from_r²SCAN's_orbitals": {"the start in PBEsol": 206, "r²SCAN": 308, "LAK": 340, "HSE06": 1840}, "run_times": ["r²SCAN ground state, with core levels and field gradients, in VASP, 2 runs (168 to 169 atoms): 440 to 1,026 s each on 16 vCPUs (AMD EPYC).", "single points with a core hole in r²SCAN, then LAK, then HSE06, in VASP, 2 runs (169 atoms): 2,572 to 2,820 s each on 16 vCPUs (Intel Xeon).", "LAK ground state, with core levels and field gradients, in VASP (169 atoms): 620 s on 16 vCPUs (AMD EPYC).", "HSE06 ground state, with core levels and field gradients, in VASP (169 atoms): 2,472 s on 16 vCPUs (AMD EPYC)."]}